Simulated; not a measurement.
{"formula": "Ca3Ag3In8", "space_group": "Immm", "property": "relaxed structure and formation energy", "method": {"name": "r²SCAN", "program": "dft", "known_error": "On alloys and other crystals with few anions or none in our tests, it missed measured formation enthalpies by 0.05 eV per atom and volumes by 1.5% on average. Its competing phases and elements may have used any of our builds. Put on one zero, their energies agreed within 0.13 meV per atom in nine of ten, but about one magnetic run in fifty ended in another state."}, "notes": ["A learned potential took the relaxation's first steps, and DFT finished it. No distortion of lower symmetry was looked for, except any that an order of spins or orbitals brings, so the crystal may be unstable against one.", "The hull is built from a list of measured and predicted phases of these elements, in the same method. Most of those were relaxed by a learned potential and then loosely by DFT, which in a few left the potential's cell as it was.", "In our tests the cohesive energies of 22 transition metals missed by 0.4 eV per atom on average, and a compound carries its elements' errors in proportion.", "The states at the Fermi level are averaged over about 0.1 eV.", "A label such as Ca1 counts that element's sites, in the structure's order.", "The formation energy is relative to fcc Ca, fcc Ag and tetragonal In.", "Our list of phases has no other structure of this formula, so none was compared."], "structure": {"cell": {"a": 4.698, "b": 10.774, "c": 13.452}, "sites": [["Ca", "2a", 0, 0, 0], ["Ca", "4i", 0, 0, 0.2988], ["Ag", "2d", 0.5, 0, 0.5], ["Ag", "4h", 0, 0.1669, 0.5], ["In", "8l", 0, 0.2914, 0.1327], ["In", "8l", 0, 0.3662, 0.3493]], "relaxed_in": "r²SCAN", "before_relaxation": {"source": "a calculated one from the Alexandria database", "space_group": "Immm", "cell": {"a": 4.832, "b": 10.715, "c": 13.471}, "sites": [["Ca", "2a", 0, 0, 0], ["Ca", "4i", 0, 0, 0.292], ["Ag", "2d", 0.5, 0, 0.5], ["Ag", "4h", 0, 0.1544, 0.5], ["In", "8l", 0, 0.2916, 0.1346], ["In", "8l", 0, 0.3636, 0.3553]]}}, "values": {"formation_energy_eV_per_atom": -0.39, "energy_above_hull_meV_per_atom": 18, "cohesive_energy_eV_per_atom": 2.82, "band_gap_eV": 0.0, "states_at_fermi_level_per_eV_per_atom": 0.24, "unenhanced_sommerfeld_coefficient_mJ_per_K2_per_mol_of_atoms": 0.57, "density_g_per_cm3": 6.65, "volume_Å3_per_atom": 24.32, "magnetic_order": "none", "dimensions_of_bonding": 3, "is_polar": false, "nearest_neighbours_Å": {"Ag–In": 2.87, "In–In": 2.88, "Ca–Ag": 3.25, "Ca–In": 3.38}, "neighbours": {"Ca1": "12 In (8 at 3.42 and 4 at 3.61 Å) and 2 Ca at 4.02 Å", "Ca2": "4 Ag (2 at 3.25 and 2 at 3.58 Å), 12 In (8 at 3.38 to 3.40 and 4 at 3.85 to 4.00 Å) and 1 Ca at 4.02 Å", "Ag1": "4 In at 2.87 Å, 4 Ag at 2.96 Å and 4 Ca at 3.58 Å", "Ag2": "6 In (2 at 2.95 and 4 at 2.98 Å), 2 Ag at 2.96 Å and 2 Ca at 3.25 Å", "In1": "3 Ag (1 at 2.87 and 2 at 2.98 Å), 3 In (2 at 2.91 and 1 at 3.02 Å) and 4 Ca (2 at 3.38, 1 at 3.61 and 1 at 3.85 Å) [1 more In at 3.57 Å]", "In2": "4 In (1 at 2.88, 2 at 2.91 and 1 at 3.02 Å), 1 Ag at 2.95 Å and 4 Ca (2 at 3.40 and 2 at 3.42 Å)"}, "lowest_mixture_of_other_formulas": [{"formula": "CaIn2", "space_group": "P6_3/mmc", "share_of_atoms": 0.536, "formation_energy_eV_per_atom": -0.594, "structure_is_from": "the Materials Project"}, {"formula": "CaAg6In6", "space_group": "Immm", "share_of_atoms": 0.464, "formation_energy_eV_per_atom": -0.192, "structure_is_from": "Alexandria"}], "energy_above_that_mixture_meV_per_atom": 18}, "notes_on_the_results": {"notes": ["The relaxed crystal is itself among the listed phases, one from Alexandria.", "No moments survive from a start with parallel spins."]}, "run_times": {"relaxation_and_ground_state": ["The learned potential PET-MAD, first guess at the structure, which DFT may not use (14 atoms): 15 s on 4 vCPUs (AMD EPYC).", "r²SCAN single point, 4 runs (14 atoms): from 10 s (96 k-points, light settings) to 34 s (288 k-points) on 4 vCPUs, summing to 70 s.", "r²SCAN relaxation (14 atoms, 135 k-points, 6 steps): 42 s on 4 vCPUs (Intel Xeon 6975P-C).", "r²SCAN single point with band energies (14 atoms, 135 k-points, bands at 126 k-points): 3.0 min on 4 vCPUs (AMD EPYC 7R43).", "Together these used 20 vCPU-minutes."]}}